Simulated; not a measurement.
{"formula": "Ca2Al2O5", "space_group": "Fmmm", "property": "Seebeck coefficient against doping and temperature", "of": {"carriers": "electrons"}, "method": {"name": "Boltzmann equation at a constant relaxation time, on r²SCAN's bands with spin–orbit coupling", "program": "The DFT code and BoltzTraP2 26.3.1", "known_error": "In our only tests with gaps over 1 eV in r²SCAN, on three oxides and TiCoSb, whose gaps reach 2.2 eV, it fell short of all 14 measured coefficients, typically by a third."}, "notes": ["BoltzTraP2 interpolated the bands from 114 k-points that symmetry leaves distinct, and misses further points near the edges by about 1 meV.", "Each mass is that of one parabolic band with as many electrons and the same conductivity or Seebeck coefficient.", "The values without an axis are for grains of all orientations side by side.", "While one sign of carrier conducts, the coefficient depends on how the relaxation time changes with energy, and not on its length. The second set of values has scattering in proportion to the density of states, which in doped crystals missed measurements by more, nearly always falling short, and sometimes had the wrong sign.", "The highest power factor is sought among the dopings of 10¹⁷ to 10²¹ per cm³ that give the coefficient the carriers' own sign, and leave the Fermi level within 0.5 eV of the gap.", "Doping only moves the Fermi level in the static crystal's bands, which is crude at 10²¹ per cm³. Phonon drag and polarons are left out, and whether the crystal can be so doped or so heated isn't calculated.", "The remaining notes are on the crystal's structure and ground state.", "The crystal lies 28 meV per atom above another structure of this formula, a measured one (COD 9002389) in space group Ima2.", "The gap in r²SCAN is typically 20 to 30% too narrow, by our tests."], "caution": "Some of these results are doubtful; see the notes after them.", "structure": {"cell": {"a": 7.439, "b": 7.616, "c": 14.447}, "sites": [["Ca", "16m", 0, 0.227, 0.1437], ["Al", "8d", 0.25, 0, 0.25], ["Al", "8g", 0.3232, 0, 0], ["O", "8f", 0.25, 0.25, 0.25], ["O", "8h", 0, 0.3356, 0], ["O", "8i", 0, 0, 0.2619], ["O", "16n", 0.2185, 0, 0.1082]], "relaxed_in": "r²SCAN", "starting_structure": "a calculated one from the Alexandria database"}, "values": {"net_doping_per_cm3": [1e+18, 1e+19, 1e+20, 1e+21], "seebeck_coefficient_microvolt_per_K": {"300 K": [-399, -209, -67, null], "600 K": [-490, -294, -122, null], "900 K": [-544, -347, -164, null]}, "seebeck_coefficient_with_scattering_by_density_of_states_microvolt_per_K": {"300 K": [-348, -165, -41, null], "600 K": [-439, -245, -82, null], "900 K": [-490, -294, -116, null]}, "seebeck_coefficient_by_axis_microvolt_per_K": {"a": {"300 K": [-399, -209, -67, null], "600 K": [-491, -295, -123, null], "900 K": [-546, -349, -166, null]}, "b": {"300 K": [-399, -209, -67, null], "600 K": [-490, -295, -123, null], "900 K": [-545, -348, -166, null]}, "c": {"300 K": [-398, -208, -65, null], "600 K": [-488, -292, -119, null], "900 K": [-539, -343, -158, null]}}, "conductivity_over_relaxation_time_1e18_per_ohm_m_s": {"300 K": [0.057, 0.57, 5.4, null], "600 K": [0.055, 0.55, 5.2, null], "900 K": [0.053, 0.53, 5.0, null]}, "conductivity_over_relaxation_time_by_axis_1e18_per_ohm_m_s": {"a": {"300 K": [0.056, 0.56, 5.3, null], "600 K": [0.054, 0.54, 5.2, null], "900 K": [0.052, 0.52, 5.0, null]}, "b": {"300 K": [0.06, 0.6, 5.7, null], "600 K": [0.058, 0.58, 5.6, null], "900 K": [0.056, 0.56, 5.4, null]}, "c": {"300 K": [0.056, 0.55, 5.1, null], "600 K": [0.053, 0.53, 4.9, null], "900 K": [0.05, 0.5, 4.7, null]}}, "fermi_level_above_the_conduction_band_bottom_eV": {"300 K": [-0.05, 0.02, 0.15, null], "600 K": [-0.17, -0.04, 0.14, null], "900 K": [-0.3, -0.11, 0.11, null]}, "conductivity_mass_in_electron_masses": {"300 K": [0.49, 0.49, 0.53, null], "600 K": [0.51, 0.51, 0.54, null], "900 K": [0.53, 0.54, 0.56, null]}, "seebeck_mass_in_electron_masses": {"300 K": [0.48, 0.48, 0.49, null], "600 K": [0.49, 0.49, 0.49, null], "900 K": [0.49, 0.49, 0.5, null]}, "highest_power_factor_over_relaxation_time_1e10_W_per_m_K2_s": {"300 K": 2.8, "600 K": 7.8, "900 K": 14}, "doping_at_that_power_factor_per_cm3": {"300 K": 3e+19, "600 K": 8e+19, "900 K": 1e+20}, "seebeck_coefficient_at_that_power_factor_microvolt_per_K": {"300 K": -129, "600 K": -136, "900 K": -140}, "gap_of_these_bands_eV": 4.18}, "ground_state": {"method": "r²SCAN", "program": "dft", "energy_above_hull_meV_per_atom": 28, "magnetic_order": "none"}, "notes_on_the_results": {"notes": ["The bands have a gap of 4.18 eV, against a gap of 4.18 eV without spin–orbit coupling.", "Within 0.3 eV of their bottom, the conduction bands have minima at Γ (one valley).", "A null Seebeck coefficient at one doping is where the Fermi level would lie over 0.5 eV beyond the gap, which wasn't calculated."]}, "run_times": {"this_property": ["r²SCAN+SOC single point with band energies, 3 runs (18 atoms, 45 k-points): from 14 s (bands at 25 k-points) to 23 s (bands at 75 k-points) on 16 vCPUs (AMD EPYC), summing to 53 s.", "BoltzTraP2, band interpolation and Boltzmann transport (18 atoms, 8 bands, 114 irreducible k-points): 4 s on 4 vCPUs (Intel Xeon).", "BoltzTraP2, band interpolation and search for valleys (18 atoms, 8 bands, 114 irreducible k-points): 2 s on 4 vCPUs (Intel Xeon).", "Together these used 15 vCPU-minutes."]}}